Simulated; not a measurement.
{"formula": "ReBr3", "space_group": "R-3m", "property": "lattice thermal conductivity", "of": {"temperature_K": 300}, "method": {"name": "the phonons' Boltzmann equation with three-phonon, four-phonon and isotope scattering, and wave-like tunnelling between branches, on forces from r²SCAN+rVV10", "program": "The DFT code, phono3py 4.13 and FourPhonon 1.3, with our own scripts for the force constants", "known_error": "In our test of r²SCAN+rVV10 near 300 K on 14 crystals of layers or chains, and none of molecules, it was typically a factor of 1.4 from the measured value, and mostly too high."}, "notes": ["The conductivity is a mean over directions, for the perfect lattice as it is at 0 K, whether or not that survives to this temperature.", "The force constants were fitted to the forces in 58 randomly displaced supercells, with Born charges found by perturbation theory with r²SCAN.", "Across weak bonds the value is the least sure: in three layered crystals, other random supercells moved it by 11 to 24%, and the ratio of the best direction to the worst by up to 37%.", "The strongest bonds set the cubic forces' share, which says little of a loosely held atom.", "The carriers' medians are weighted by the heat that each mode carries, and that of the free path needn't be the product of the other two. These medians follow whichever modes still carry the heat, so more scattering can raise them.", "Branches are counted from the lowest at each wavevector.", "The phonons' mesh has 225 wavevectors, and a listed mode's share of the heat is that of all its equivalent wavevectors together. The modes nearest Γ also stand for the longer waves that the mesh misses, so their shares, and those of the lowest frequencies, depend on the mesh.", "Tunnelling between branches is in the conductivity, and is left out of the shares of the heat and of the medians.", "An element's sites are numbered in the order in which the structure lists them.", "Wavevectors q are in the reciprocal axes of the conventional cell.", "The values leave out spin–orbit coupling."], "caution": "The crystal's structure or ground state is in some doubt; see the notes after the results.", "structure": {"cell": {"a": 10.658, "c": 21.831}, "sites": [["Re", "18h", 0.076, 0.924, 0.2756], ["Br", "18h", 0.1068, 0.8932, 0.1682], ["Br", "18h", 0.1062, 0.8938, 0.3885], ["Br", "18h", 0.1594, 0.8406, 0.7221]], "relaxed_in": "r²SCAN+rVV10", "starting_structure": "a calculated one from the Materials Cloud three-dimensional crystals database, as copied in the data set Massive Atomic Diversity"}, "values": {"conductivity_W_per_m_K": 0.61, "conductivity_by_axis_W_per_m_K": {"a": 0.69, "b": 0.69, "c": 0.44}, "isotopically_pure_conductivity_W_per_m_K": 0.61, "conductivity_in_100_nm_grains_W_per_m_K": 0.47, "conductivity_by_axis_within_one_100_nm_grain_W_per_m_K": {"a": 0.54, "b": 0.54, "c": 0.32}, "frequency_below_which_heat_is_carried_in_100_nm_grains_cm-1": {"50%": 19, "90%": 62}, "percent_of_heat_by_the_lowest_three_branches_in_100_nm_grains": 71, "lattice_thermal_diffusivity_mm2_per_s": 0.46, "isochoric_heat_capacity_MJ_per_m3_K": 1.32, "heat_carriers": {"median_free_path_nm": 27, "median_speed_km_per_s": 1.1, "median_lifetime_ps": 24, "percent_of_heat_capacity_that_carries_half_the_heat": 0.74}, "frequency_below_which_heat_is_carried_cm-1": {"50%": 18, "90%": 52}, "percent_of_heat_by_frequency_cm-1": {"0 to 20": 61, "20 to 40": 23, "40 to 60": 8, "60 to 80": 0, "80 to 100": 2, "100 to 120": 2, "over 120": 3}, "percent_of_heat_by_branch": {"1": 24, "2": 25, "3": 28, "4": 3, "5": 3, "6": 3, "7 to 72": 13}, "modes_that_carry_the_most_heat": [{"branch": 3, "at": "q = (1/5, 0, 0)", "equivalent_wavevectors": 6, "frequency_cm-1": 17, "speed_km_per_s": 2.1, "lifetime_ps": 27, "percent_of_heat": 7.0}, {"branch": 1, "at": "q = (1/5, 0, 0)", "equivalent_wavevectors": 6, "frequency_cm-1": 9, "speed_km_per_s": 1.1, "lifetime_ps": 72, "percent_of_heat": 5.3}, {"branch": 2, "at": "q = (1/5, 0, 0)", "equivalent_wavevectors": 6, "frequency_cm-1": 9, "speed_km_per_s": 1.4, "lifetime_ps": 38, "percent_of_heat": 4.3}, {"branch": 3, "at": "q = (1/5, 0, 1/3)", "equivalent_wavevectors": 6, "frequency_cm-1": 18, "speed_km_per_s": 1.9, "lifetime_ps": 24, "percent_of_heat": 4.1}, {"branch": 3, "at": "q = (0, 1/5, 1/3)", "equivalent_wavevectors": 6, "frequency_cm-1": 20, "speed_km_per_s": 1.9, "lifetime_ps": 24, "percent_of_heat": 3.9}, {"branch": 1, "at": "q = (1/5, 0, 1/3)", "equivalent_wavevectors": 6, "frequency_cm-1": 10, "speed_km_per_s": 1.4, "lifetime_ps": 38, "percent_of_heat": 3.5}, {"branch": 3, "at": "q = (0, 0, 1/3)", "equivalent_wavevectors": 2, "frequency_cm-1": 7, "speed_km_per_s": 1.4, "lifetime_ps": 140, "percent_of_heat": 3.4}, {"branch": 2, "at": "q = (1/5, 1/5, 1/3)", "equivalent_wavevectors": 12, "frequency_cm-1": 18, "speed_km_per_s": 1.4, "lifetime_ps": 17, "percent_of_heat": 2.5}], "heat_capacity_weighted_anharmonic_linewidth_percent_of_frequency": 1.4, "cubic_forces_at_classical_thermal_displacements_percent_of_harmonic": 15, "four_phonon_percent_of_heat_carrying_phonons_scattering": 12, "tunnelling_percent_of_conductivity": 11}, "ground_state": {"method": "r²SCAN+rVV10", "program": "dft", "energy_above_hull_meV_per_atom": 0, "magnetic_order": "none"}, "notes_on_the_results": {"notes": ["The conductivity would be 14% higher without four-phonon scattering, and unchanged in the relaxation-time approximation.", "Our own correction for the longest sound waves, which phono3py's mesh samples poorly, gives 15% of the conductivity.", "The grains' walls are taken to scatter every phonon. The conductivity in grains includes 0.07 W/(m K) of tunnelling, which was calculated again with the walls' scattering added to the modes' widths. The values by axis within one grain include tunnelling.", "Tunnelling isn't calculated again for the mean values without four-phonon scattering and with one isotope of each element, but is held at 0.07 W/(m K).", "By the fitted force constants, the lowest optical mode at Γ is 22 cm⁻¹, moving the atoms mostly perpendicular to c, with 82% of its kinetic energy on Br (34% on Br3 and 32% on Br2) and 18% on Re; and the lowest mode of the waves that double the cell, at q = (0, 1/2, 1), is 13 cm⁻¹, with 61% of its kinetic energy on Br (28% on Br1 and 20% on Br3) and 39% on Re. Under 40 cm⁻¹ the fit can be off by tens of cm⁻¹, and can hide a weak instability. A mode can be low because its atoms are heavy, so these shares needn't show which atom is held most loosely.", "A separate calculation of its harmonic spectrum, by frozen waves, found no imaginary mode at its own wavevectors.", "The remaining notes are on the crystal's structure and ground state.", "At its size, the gap in r²SCAN+rVV10 is typically 20 to 40% too narrow, by our tests, and can be under half the real one."]}, "run_times": {"this_property": ["Drawing of randomly displaced supercells: 2 s on 4 vCPUs (Intel Xeon).", "r²SCAN+rVV10 single point, 62 runs: from 11 s (72 atoms, 4 k-points) to 48 s (120 atoms, 6 k-points) on 16 vCPUs, summing to 22 min.", "r²SCAN DFPT permittivity and Born charges with their ground state (24 atoms, 50 k-points, further k-points of its own for the field's response): 4 s on one H100 GPU.", "phono3py and FourPhonon, phonon Boltzmann transport with three-phonon scattering and randomly sampled four-phonon processes, after a fit of force constants to given forces (24 atoms, 225 three-phonon q-points): 3.5 min on 16 vCPUs (AMD EPYC).", "Together these used 6.9 vCPU-hours and 4 s of an H100."]}}